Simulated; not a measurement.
{"formula": "Ag2MgGeTe4", "space_group": "I-42m", "property": "dielectric response", "method": {"name": "r²SCAN perturbation theory for the field, and r²SCAN+rVV10 finite displacements for the vibrations, at 0 K", "program": "dft"}, "notes": ["In our tests on crystals that have gaps under 1.5 eV and no Pb or Bi, the electronic permittivity was up to 40% off.", "The indices and the reflectance, at normal incidence, hold well below the gap and above the vibrations, and the polarisability is by Clausius and Mossotti's relation. A single permittivity is a mean over directions, and the single index and the reflectance follow from the mean electronic permittivity. The principal indices are listed lowest first, and the birefringence is their spread.", "Tensors have x along a and y in the plane of a and b, and a Born tensor is that of the atom at its site's listed position, with a row for each direction of the field.", "The listed frequencies are harmonic, at Γ and transverse, with each degenerate set given once. Stability away from Γ wasn't calculated.", "The static permittivity is for a cell that keeps its shape, so it leaves out any part from a piezoelectric strain.", "The remaining notes are on the crystal's structure and ground state.", "The ground state's two gaps alone don't show whether spin–orbit coupling has inverted the bands.", "r²SCAN+rVV10 puts Cu's and Ag's filled d levels too high, so such a compound's gap is typically 0.6 to 1.1 eV too narrow, and can close.", "With spin–orbit coupling a gap in r²SCAN+rVV10 is usually too narrow, unless the bands are inverted, so it needn't be nearer the real one than the gap without."], "caution": "Some of these results are doubtful; see the notes after them.", "structure": {"cell": {"a": 6.314, "c": 12.623}, "sites": [["Ag", "4d", 0, 0.5, 0.25], ["Mg", "2a", 0, 0, 0], ["Ge", "2b", 0, 0, 0.5], ["Te", "8i", 0.2353, 0.2353, 0.3769]], "relaxed_in": "r²SCAN+rVV10", "starting_structure": "a calculated one, made by putting other elements into a structure from the Materials Project or the Crystallography Open Database and relaxing it with the learned potential PET-OMat"}, "values": {"static_permittivity": 12.2, "electronic_permittivity": 10.2, "ionic_permittivity": 1.95, "refractive_index": 3.2, "principal_refractive_indices": [3.126, 3.126, 3.335], "birefringence": 0.208, "reflectance_below_the_gap": 0.274, "electronic_polarisability_Å3_per_formula_unit": 45.3, "static_permittivity_tensor": [[12.1, 0, 0], [0, 12.1, 0], [0, 0, 12.3]], "electronic_permittivity_tensor": [[9.77, 0, 0], [0, 9.77, 0], [0, 0, 11.1]], "born_charges_e": [{"site": "Ag", "mean": 1.08, "tensor": [[1.12, -0.24, 0], [0.24, 1.12, 0], [0, 0, 0.99]]}, {"site": "Mg", "mean": 2.12, "tensor": [[2.48, 0, 0], [0, 2.48, 0], [0, 0, 1.39]]}, {"site": "Ge", "mean": 2.39, "tensor": [[2.23, 0, 0], [0, 2.23, 0], [0, 0, 2.71]]}, {"site": "Te", "mean": -1.66, "tensor": [[-1.74, -0.66, -0.15], [-0.66, -1.74, -0.15], [0.23, 0.23, -1.52]]}], "infrared_active_frequencies_cm-1": [27, 55, 74, 114, 125, 138, 209, 209, 228, 252], "permittivity_that_each_adds": [0.11, 0.02, 0.0, 0.14, 0.0, 0.28, 0.61, 0.04, 0.53, 0.22], "other_optical_frequencies_cm-1": [34, 120, 122, 138, 157], "highest_polar_longitudinal_frequency_cm-1": 260}, "ground_state": {"method": "r²SCAN+rVV10", "program": "dft", "energy_above_hull_meV_per_atom": 37, "magnetic_order": "none"}, "notes_on_the_results": {"notes": ["The least direct gap is only 0.35 eV in r²SCAN, whose gaps are usually too narrow, so the electronic permittivity and the figures that follow from it may be too large. In our tests r²SCAN's ε∞ was 7% above measurement in GaAs, but 29% in Cu₂O, whose band edge has d states.", "Of the 1.95 that the ions add to the mean permittivity, 0.61 comes from the vibration at 209 cm⁻¹ (kinetic energy 66% Ge and 31% Te), 0.53 from that at 228 cm⁻¹ (85% Mg) and 0.28 from that at 138 cm⁻¹ (57% Te and 42% Ag). The lowest vibration that adds 0.1 or more is at 27 cm⁻¹ (57% Te and 30% Ag), and adds 0.11. The polar vibrations' mean frequency, weighted by what each adds and taken over inverse squares, is 96 cm⁻¹.", "The lowest optical vibration's kinetic energy is 57% Te and 30% Ag, and the highest one's 62% Mg, 25% Ge and 13% Te.", "Spin–orbit coupling more than halves the gap in r²SCAN+rVV10, so these values, which leave it out, may be far off."], "on_the_method": {"known_error": "In our tests against measurements, in r²SCAN, electronic permittivities over 5, in transition metals' compounds, were typically 16% too high (12 crystals), and static ones under 20 in those compounds were 13% off (10, mostly measured at room temperature)."}}, "run_times": {"this_property": ["r²SCAN+rVV10 finite-difference Γ-point phonons with their ground state (8 atoms, 147 k-points): 73 s on 16 vCPUs (AMD EPYC).", "r²SCAN DFPT permittivity and Born charges with their ground state (8 atoms, 147 k-points, 147-point k-mesh for the density and further k-points of its own for the field's response): 37 s on 16 vCPUs (AMD EPYC).", "Together these used 29 vCPU-minutes."]}}